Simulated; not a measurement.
{"formula": "Bi6O5F8", "space_group": "P1", "property": "electric field gradients and quadrupole couplings", "method": {"name": "r²SCAN", "program": "dft", "known_error": "In our tests on 74 crystals, 83 quadrupole couplings of various elements lay typically 10% from the measured ones, and within 25% four times in five, though small ones can be far off."}, "notes": ["The gradients are for atoms at rest. Vzz is the tensor's principal value of largest size. A coupling is the size of eQVzz/h, for the isotope's tabulated quadrupole moment Q (Stone, IAEA, INDC(NDS)-0833, 2021, and for Bi arXiv:2503.19488). A site's number counts its element's sites in the structure's order. The gradients are calculated with harder PAW data than usual, which can change the gradients at elements other than Bi by about a tenth.", "Spin–orbit coupling is left out, which can move the gradients at and beside Bi. In our tests it moved some heavy elements' by next to nothing, and Bi's in Bi₂Se₃ by over half.", "The remaining notes are on the crystal's structure and ground state.", "With spin–orbit coupling a gap in r²SCAN is usually too narrow, so it needn't be nearer the real one than the gap without."], "caution": "Some of these results are doubtful; see the notes after them.", "values": {"sites": {"Bi1": {"Vzz_1e21_V_per_m2": -19.0, "asymmetry": 0.29, "Vzz_axis": "at 52° to its shortest bond (to O)", "isotope": "209Bi", "quadrupole_coupling_size_MHz": 194, "highest_NQR_line_MHz": 32.1}, "Bi2": {"Vzz_1e21_V_per_m2": -32.5, "asymmetry": 0.18, "Vzz_axis": "at 52° to its shortest bond (to F)", "isotope": "209Bi", "quadrupole_coupling_size_MHz": 331, "highest_NQR_line_MHz": 55.1}, "Bi3": {"Vzz_1e21_V_per_m2": -20.5, "asymmetry": 0.5, "Vzz_axis": "at 83° to its shortest bond (to F)", "isotope": "209Bi", "quadrupole_coupling_size_MHz": 210, "highest_NQR_line_MHz": 34.2}, "Bi4": {"Vzz_1e21_V_per_m2": 21.3, "asymmetry": 0.61, "Vzz_axis": "along a", "isotope": "209Bi", "quadrupole_coupling_size_MHz": 217, "highest_NQR_line_MHz": 35.1}, "Bi5": {"Vzz_1e21_V_per_m2": -31.8, "asymmetry": 0.97, "isotope": "209Bi", "quadrupole_coupling_size_MHz": 325, "highest_NQR_line_MHz": 49.7}, "Bi6": {"Vzz_1e21_V_per_m2": 24.8, "asymmetry": 0.19, "Vzz_axis": "towards a neighbouring F", "isotope": "209Bi", "quadrupole_coupling_size_MHz": 253, "highest_NQR_line_MHz": 42.0}, "O1": {"Vzz_1e21_V_per_m2": -2.11, "asymmetry": 0.42, "isotope": "17O", "quadrupole_coupling_size_MHz": 1.3, "highest_NQR_line_MHz": 0.379}, "O2": {"Vzz_1e21_V_per_m2": 1.95, "asymmetry": 0.3, "isotope": "17O", "quadrupole_coupling_size_MHz": 1.21, "highest_NQR_line_MHz": 0.356}, "O3": {"Vzz_1e21_V_per_m2": -2.92, "asymmetry": 0.53, "isotope": "17O", "quadrupole_coupling_size_MHz": 1.81, "highest_NQR_line_MHz": 0.516}, "O4": {"Vzz_1e21_V_per_m2": -4.92, "asymmetry": 0.18, "isotope": "17O", "quadrupole_coupling_size_MHz": 3.04, "highest_NQR_line_MHz": 0.907}, "O5": {"Vzz_1e21_V_per_m2": -1.49, "asymmetry": 0.89, "isotope": "17O", "quadrupole_coupling_size_MHz": 0.924, "highest_NQR_line_MHz": 0.249}, "F1": {"Vzz_1e21_V_per_m2": 4.42, "asymmetry": 0.54}, "F2": {"Vzz_1e21_V_per_m2": 7.84, "asymmetry": 0.36}, "F3": {"Vzz_1e21_V_per_m2": 2.62, "asymmetry": 0.27}, "F4": {"Vzz_1e21_V_per_m2": -0.74, "asymmetry": 0.71}, "F5": {"Vzz_1e21_V_per_m2": 6.26, "asymmetry": 0.17}, "F6": {"Vzz_1e21_V_per_m2": 4.83, "asymmetry": 0.99}, "F7": {"Vzz_1e21_V_per_m2": 1.57, "asymmetry": 0.37}, "F8": {"Vzz_1e21_V_per_m2": 4.37, "asymmetry": 0.13}}}, "structure": {"cell": {"a": 3.994, "b": 5.836, "c": 12.158, "alpha": 90.26, "beta": 90.33, "gamma": 90.32}, "sites": [["Bi", "1a", 0, 0, 0], ["Bi", "1a", -0.0636, 0.002, 0.6902], ["Bi", "1a", 0.5147, 0.4517, 0.5007], ["Bi", "1a", 0.5077, 0.412, 0.1665], ["Bi", "1a", 0.4955, 0.4334, 0.8347], ["Bi", "1a", 1.0057, 0.9844, 0.3213], ["O", "1a", 0.0182, 0.2196, 0.8494], ["O", "1a", 0.5117, 0.1954, 0.325], ["O", "1a", 0.5072, 0.1957, 0.0124], ["O", "1a", 0.5336, 0.2704, 0.6702], ["O", "1a", 1.0076, 0.2017, 0.1637], ["F", "1a", 0.0292, 0.6223, 0.7544], ["F", "1a", 0.5211, 0.7909, 0.5968], ["F", "1a", 0.5111, 0.7077, 0.3413], ["F", "1a", 0.4891, 0.6874, 0.0109], ["F", "1a", 0.5526, 0.9042, 0.8131], ["F", "1a", 1.013, 0.6329, 0.4815], ["F", "1a", 1.0054, 0.1807, 0.5001], ["F", "1a", 1.0035, 0.7191, 0.1786]], "relaxed_in": "r²SCAN", "starting_structure": "a calculated one from the Materials Project"}, "ground_state": {"method": "r²SCAN", "program": "dft", "energy_above_hull_meV_per_atom": 44, "magnetic_order": "none"}, "notes_on_the_results": {"notes": ["By Löwdin's projections, Bi2's p orbital along the axis of Vzz holds 0.53 electrons, and the two across it 0.45 each on average; Bi5's p orbital along the axis of Vzz holds 0.54 electrons, and the two across it 0.47 each on average; Bi6's p orbital along the axis of Vzz holds 0.43 electrons, and the two across it 0.50 each on average. These counts move charge from anions to cations, so they compare only between sites with like neighbours, and to about 0.03 electron. In our tests an imbalance of under 0.2 electron followed the gradient poorly.", "Where the asymmetry is near 1, Vzz's sign and axis say little.", "The remaining notes are on the crystal's structure and ground state.", "The crystal's relaxation moved far from the starting structure.", "Another structure of this formula, one from the Materials Project in space group P2_1/c, lies 10 meV per atom below the crystal.", "Without spin–orbit coupling, a wide gap in r²SCAN of an oxide of Bi is typically within about 10% of the measured edge of absorption."]}, "run_times": {"this_property": ["r²SCAN single point with electric field gradients (19 atoms, 140 k-points, 800 eV cutoff): 40 s on 16 vCPUs (AMD EPYC).", "r²SCAN single point (19 atoms, 140 k-points): 22 s on 16 vCPUs (AMD EPYC).", "Together these used 17 vCPU-minutes."]}}